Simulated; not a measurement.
{"formula": "PdPt2F9", "space_group": "C2", "property": "refractive index and optical absorption", "method": {"name": "r²SCAN by independent particles, moved to HSE06's gap, without excitons, local fields, phonons or spin–orbit coupling", "program": "dft", "known_error": "We have no test on magnets, and in our tests on 54 other crystals with direct gaps over 1.2 eV, it missed the refractive index measured below the gap by 3% on average."}, "notes": ["Spin–orbit coupling, which is left out, may change the gap and this spectrum.", "The onsets share the error of HSE06's gap. In our one test on a magnet of a 4d or 5d metal HSE06's gap was about 2 eV wider than the measured one, and in 44 magnetic insulators of 3d metals it missed by 0.7 eV on average.", "The remaining notes are on the crystal's structure and ground state.", "r²SCAN can choose the wrong magnetic order, or give one to a crystal that really has none."], "caution": "Some of these results are doubtful; see the notes after them.", "structure": {"cell": {"a": 8.876, "b": 4.937, "c": 7.529, "beta": 92.91}, "sites": [["Pd", "2a", 0, 0, 0], ["Pt", "4c", 0.1709, 0.465, 0.6525], ["F", "2b", 0, 0.2999, 0.5], ["F", "4c", 0.0334, 0.6393, 0.8066], ["F", "4c", 0.1651, 0.1158, 0.2007], ["F", "4c", 0.1688, 0.7977, 0.4986], ["F", "4c", 0.1701, 0.1524, 0.8052]], "relaxed_in": "r²SCAN", "starting_structure": "a calculated one, made by putting other elements into a structure from the Materials Project or the Crystallography Open Database and relaxing it with the learned potential PET-OMat"}, "values": {"refractive_index_at_long_wavelengths": 2.68, "electronic_permittivity": 7.21, "refractive_index_at_589_nm": 3.2, "refractive_index_at_589_nm_by_polarisation": {"along b": 1.89, "at 39° from c": 2.58, "at 42° from a": 4.63}, "birefringence_at_long_wavelengths": 0.433, "birefringence_at_589_nm": 2.738, "abbe_number": null, "onset_of_direct_absorption_at_1_per_μm_eV": 1.11, "onset_above_band_gap_eV": 0.03, "onset_of_direct_absorption_at_10_per_μm_eV": 1.16, "direct_absorption_at_589_nm_per_μm": 26, "efficiency_of_an_ideal_solar_cell_0.5_μm_thick_by_direct_absorption_percent": 31.9}, "ground_state": {"method": "r²SCAN", "program": "dft", "energy_above_hull_meV_per_atom": 79, "magnetic_order": "antiferromagnetic", "kind_of_order_is_decided_in_this_method": false}, "notes_on_the_results": {"notes": ["Every transition is moved up by 0.76 eV, which makes the least direct gap 1.11 eV, as in HSE06. The band gap in HSE06 is 1.08 eV, and without phonons nothing is absorbed between the two.", "The transition across r²SCAN's least direct gap is weak: its Kane energy 2|p|²/m is 0.04 eV, as a mean over polarisations. No transition at that point up to 3.0 eV higher has a mean Kane energy of 1 eV. But absorption is strong just above that gap, so the transition across the least direct gap doesn't describe the edge.", "The polarisations' onsets lie close together: their spread, from where one reaches 1 per μm to where all do, is 0.02 eV.", "Up to 8 eV, the mean ε₂, smoothed, has peaks of 6.1 at 1.6 eV and 8.2 at 2.2 eV.", "Light of 589 nm lies above the direct gap, so the index there is the real part of a complex one, which we haven't tested and which can change fast with the wavelength. The mean index doesn't rise from 656 nm to 486, where it is 2.60 and 2.06, so it has no Abbe number.", "Sunlight (AM1.5G) offers 44.6 mA/cm² above the band gap of 1.08 eV, of which a film 500 nm thick on a mirror, with no reflection at its front, absorbs 43.9. With only the radiative loss of a perfect absorber with that gap, a film's efficiency would be 31.9%. That is as uncertain as the absorption near the edge.", "The shift exceeds the gap that it corrects, so the strength of the absorption near the edge is uncertain. Where that absorption is strong, the index is uncertain too, even at long wavelengths. In a magnet one shift for all transitions is crude, and those within an ion's own shell, which colour many such crystals, are missing. If p, d or f levels of Pt form a band edge, spin–orbit coupling mixes them, which can brighten a weak or forbidden transition, though not one that parity forbids.", "The remaining notes are on the crystal's structure and ground state.", "The crystal's relaxation began in space group P321 with 12 atoms in the primitive cell, and didn't keep that symmetry.", "The magnetic order is undecided, since the states that were compared may fill their orbitals differently.", "Against the structure on which the magnetic orders were first compared, the lowest one's relaxation strains the crystal by up to 4.7% and shifts atoms by up to 0.24 Å.", "Without a U, the gap in r²SCAN of a compound with moments on an open d shell can be several times too narrow."]}, "run_times": {"this_property": ["HSE06 single point with band energies (24 atoms, 36 k-points, bands at 5 k-points, spin-polarised): 3.0 min on 16 vCPUs (AMD EPYC).", "r²SCAN single point with independent-particle optics, 2 runs (24 atoms, 400 k-points, spin-polarised): 2.6 min (1 k-point for the optics, 58 empty bands) and 61 min (102 empty bands) on 16 vCPUs (AMD EPYC).", "Together these used 18 vCPU-hours."]}}